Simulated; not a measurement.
{"material": "amorphous SiO₂/largely crystalline HfO₂ with an oxide layer of 50% Ca and 50% Na", "family": "dipole layers between amorphous silica and largely crystalline hafnia", "design": {"dopant": "Na", "codopant": "Ca", "share": 50}, "added_cations_1e14_per_cm2": {"Ca": 3.63, "Na": 3.63}, "method": "Learned potentials made this structure. NEP89 quenched the two films, and PET-MAD relaxed them, and then, with every mass set to 25 u, melted the middle of the stack at 5000 K, held it at 3200 K for 4.5 ps, cooled it to 1400 K in 9 ps and then to 100 K, and relaxed it. r²SCAN at 500 eV (PAW, Γ point, dipole correction) then relaxed it for up to 12 steps, towards 0.12 eV/Å. Atoms tagged 0 stayed where the potentials put them, and those tagged 2 moved as one body. The undoped stacks' and crystalline oxides' values were calculated beforehand in the DFT code, with the same PAW files. A threshold shift is the vacuum step of a blank, which is the same stack with a layer of HfO₂, less this stack's.", "check_against_measurements": "This method missed its check: for six elements, differences between mean shifts were 0.32 V off, where 0.25 was allowed and predicting no change gives 0.44. That supports a large change's direction, and not its size. The other quantities are unchecked. No measured shift was compared for Ca. No measured shift was compared for Na.", "limits": "There is no silicon channel, gate metal or fixed charge, and the layer was put at the interface by hand. The potentials have no explicit long-range electrostatics. PET-MAD's energies favour large dipoles more than r²SCAN's do, so it probably exaggerates differences between layers. The slab's free faces can set its gap. The melt's height is fixed by an assumed volume for each oxide, which the added thickness mostly repeats.", "note": "This is one small glass. Its step scatters from glass to glass by 0.6 to 1.2 V, depending on the layer, so only the mean of many is a prediction. A state's shares are as the DFT code divides it among the atoms, and another division would give other shares.", "zero_of_the_shifts": "The blank only adds HfO₂ to HfO₂, which should shift nothing, yet its vacuum step lies 0.26 ± 0.05 V from that of the stack with no layer, for an unknown cause. So the zero of these shifts is unsure by about that much, and those from the blank were mostly more negative than the measured ones.", "threshold_shift_of_all_cells_V": {"mean": -1.185, "standard_error": 0.087, "cells": 128, "mean_from_the_stack_with_no_layer": -0.92}, "r2SCAN": {"vacuum_step_hafnia_less_silica_eV": -2.042, "slab_gap_eV": 2.596, "highest_filled_state_shares": {"O": 0.95, "Si": 0.03, "Hf": 0.0, "Na": 0.0, "Ca": 0.02}, "lowest_empty_state_shares": {"O": 0.39, "Si": 0.0, "Hf": 0.61, "Na": 0.0, "Ca": 0.0}, "threshold_shift_V": 0.423, "largest_force_left_eV_per_angstrom": 0.102, "dopants": {"Ca": {"effective_coordination_number": 4.56, "oxygen_bond_angstrom": 2.307, "share_of_its_oxygens_on_Si": 0.76, "share_of_its_oxygens_on_Hf": 0.38}, "Na": {"effective_coordination_number": 4.36, "oxygen_bond_angstrom": 2.363, "share_of_its_oxygens_on_Si": 1.0, "share_of_its_oxygens_on_Hf": 0.05}}, "Si_O_Si_bridges": 42, "oxygens_on_one_Si": 13, "O_O_bonds": 0}, "structure_from_the_learned_potentials": {"cell_angstrom": [10.5, 10.5, 29.0], "elements": "O O O O O O Si Si O Si Si O Si Si O O O Si O O O O O Si O Si O O O O O O Si O O Si Si Si O Si O O O O Si O O O Si O O Si Si Si O Si O O O Si O Si O O O Si O O O Si O O O Hf O Hf O O Hf O O O O O Hf Hf O O O O O O Hf O Hf O O O O Hf O O O O O O Hf Hf Hf Hf O O Hf O O O Hf Hf O O O Hf O O O Hf Hf Hf O Hf O O O Hf Hf O O Hf O O O O O Hf Na Ca Na Na O Ca O O Ca O O Ca Na O", "tags": "01001011010111000000111110000110010111011001010100001110001000111111111121122112221212221211211211112221111212112222212221212222212112111211211111111111111111", "positions_angstrom": [[6.141, 8.973, 7.762], [1.011, 5.708, 11.807], [9.391, 1.949, 9.522], [10.166, 5.298, 6.716], [1.046, 7.824, 10.32], [6.963, 2.756, 8.874], [8.523, 3.301, 9.883], [1.813, 8.277, 15.508], [1.742, 6.793, 5.944], [4.491, 8.85, 10.988], [8.683, 5.002, 7.322], [6.524, 1.278, 12.906], [4.837, 3.983, 15.179], [3.474, 9.528, 13.467], [5.403, 3.307, 6.916], [3.148, 7.397, 8.12], [1.824, 9.548, 8.445], [3.17, 6.574, 6.716], [3.683, 3.306, 8.894], [4.172, 9.455, 9.511], [3.128, 9.069, 11.942], [7.56, 2.898, 11.226], [9.188, 6.857, 10.886], [3.554, 3.407, 10.558], [5.606, 9.77, 11.595], [0.199, 6.823, 6.466], [8.494, 9.266, 7.038], [4.538, 7.1, 5.987], [6.724, 8.22, 5.466], [4.35, 2.169, 11.366], [2.009, 3.398, 11.013], [7.877, 6.436, 7.1], [0.592, 8.653, 9.032], [8.682, 5.448, 13.05], [10.077, 9.801, 9.515], [9.051, 0.447, 9.973], [0.167, 7.127, 11.501], [4.932, 1.76, 12.86], [7.638, 0.006, 9.276], [8.002, 6.432, 11.973], [3.965, 0.636, 13.577], [3.407, 5.007, 6.967], [8.854, 4.558, 8.895], [9.814, 3.796, 10.959], [5.357, 8.448, 6.405], [6.276, 3.855, 16.003], [4.016, 9.436, 6.747], [8.793, 0.544, 11.631], [8.147, 7.855, 6.256], [7.968, 3.675, 6.636], [6.979, 1.038, 6.929], [7.304, 10.127, 7.749], [10.256, 2.745, 14.311], [5.374, 5.8, 10.387], [4.952, 3.037, 13.817], [4.506, 4.257, 7.883], [0.11, 7.644, 7.868], [5.345, 5.358, 8.796], [7.343, 7.66, 12.702], [3.329, 9.028, 8.195], [9.567, 7.525, 5.488], [6.842, 2.643, 7.264], [0.615, 3.667, 13.254], [8.778, 2.372, 13.621], [4.729, 7.245, 10.769], [7.974, 1.815, 12.325], [4.291, 4.76, 11.079], [2.129, 9.568, 14.436], [6.845, 5.669, 11.004], [0.673, 4.112, 11.665], [0.109, 7.868, 12.894], [0.373, 8.608, 16.226], [10.28, 3.514, 23.532], [3.511, 9.288, 18.332], [8.249, 8.117, 18.368], [10.278, 10.204, 22.006], [5.028, 9.086, 21.719], [6.757, 5.509, 19.603], [4.838, 6.437, 19.347], [5.028, 6.364, 21.52], [5.029, 3.834, 21.71], [6.776, 3.515, 23.529], [1.532, 2.494, 17.546], [8.528, 9.089, 21.714], [5.104, 1.484, 19.455], [6.778, 4.953, 22.0], [10.281, 6.32, 23.471], [10.276, 1.071, 23.483], [6.909, 2.601, 19.655], [1.527, 9.084, 21.715], [10.274, 5.182, 19.902], [3.266, 5.101, 19.863], [1.527, 7.612, 23.103], [3.318, 10.488, 19.941], [3.212, 3.836, 17.96], [8.529, 3.839, 21.717], [10.098, 3.74, 15.611], [1.946, 6.854, 14.856], [1.445, 5.078, 17.821], [6.814, 9.469, 17.751], [5.036, 1.113, 21.522], [8.528, 6.366, 21.517], [3.275, 8.76, 23.534], [5.347, 8.133, 18.394], [3.05, 7.633, 19.398], [8.618, 0.068, 17.733], [6.9, 3.902, 17.934], [1.528, 2.365, 23.108], [8.701, 6.438, 19.335], [5.028, 7.613, 23.106], [0.07, 7.618, 19.098], [8.687, 5.202, 17.781], [10.28, 4.951, 22.0], [3.279, 6.318, 23.475], [1.533, 6.361, 21.517], [10.276, 8.761, 23.53], [3.278, 10.198, 22.005], [10.172, 9.27, 18.014], [6.777, 6.321, 23.474], [6.778, 8.762, 23.532], [8.529, 1.119, 21.522], [1.496, 1.302, 19.36], [1.53, 3.832, 21.713], [6.796, 0.03, 19.795], [3.279, 3.512, 23.53], [3.279, 4.95, 22.0], [8.527, 7.616, 23.102], [5.03, 2.367, 23.104], [3.281, 1.07, 23.475], [8.527, 1.368, 19.363], [1.524, 1.112, 21.525], [4.57, 5.512, 17.654], [6.628, 8.956, 15.942], [6.778, 10.204, 22.007], [10.269, 3.723, 17.67], [10.298, 2.479, 19.392], [5.084, 3.009, 18.138], [8.529, 2.366, 23.109], [1.611, 10.284, 17.963], [8.453, 2.671, 17.67], [6.783, 1.072, 23.482], [0.496, 1.385, 14.627], [4.74, 5.453, 14.61], [1.511, 6.273, 19.432], [5.706, 0.98, 9.972], [10.469, 5.986, 14.245], [7.296, 4.229, 14.051], [0.056, 10.002, 13.352], [4.973, 0.187, 17.845], [4.943, 7.243, 15.848], [10.246, 10.424, 19.823], [3.171, 2.441, 19.514], [2.351, 1.278, 15.708], [4.531, 8.523, 14.063], [3.052, 8.479, 16.574], [6.596, 9.347, 13.608], [3.354, 6.316, 13.023], [3.554, 3.342, 15.98]]}, "structure_after_r2SCAN": {"cell_angstrom": [10.5, 10.5, 29.0], "elements": "O O O O O O Si Si O Si Si O Si Si O O O Si O O O O O Si O Si O O O O O O Si O O Si Si Si O Si O O O O Si O O O Si O O Si Si Si O Si O O O Si O Si O O O Si O O O Si O O O Hf O Hf O O Hf O O O O O Hf Hf O O O O O O Hf O Hf O O O O Hf O O O O O O Hf Hf Hf Hf O O Hf O O O Hf Hf O O O Hf O O O Hf Hf Hf O Hf O O O Hf Hf O O Hf O O O O O Hf Na Ca Na Na O Ca O O Ca O O Ca Na O", "tags": "01001011010111000000111110000110010111011001010100001110001000111111111121122112221212221211211211112221111212112222212221212222212112111211211111111111111111", "positions_angstrom": [[6.141, 8.973, 7.762], [0.976, 5.694, 11.786], [9.391, 1.949, 9.522], [10.166, 5.298, 6.716], [1.033, 7.817, 10.321], [6.963, 2.756, 8.874], [8.497, 3.295, 9.866], [1.734, 8.226, 15.384], [1.742, 6.793, 5.944], [4.466, 8.828, 10.975], [8.683, 5.002, 7.322], [6.481, 1.255, 12.876], [4.742, 3.954, 15.06], [3.422, 9.504, 13.406], [5.403, 3.307, 6.916], [3.148, 7.397, 8.12], [1.824, 9.548, 8.445], [3.17, 6.574, 6.716], [3.683, 3.306, 8.894], [4.172, 9.455, 9.511], [3.082, 9.021, 11.891], [7.526, 2.884, 11.206], [9.17, 6.834, 10.847], [3.529, 3.394, 10.542], [5.543, 9.786, 11.601], [0.199, 6.823, 6.466], [8.494, 9.266, 7.038], [4.538, 7.1, 5.987], [6.724, 8.22, 5.466], [4.304, 2.124, 11.305], [1.984, 3.394, 10.996], [7.877, 6.436, 7.1], [0.592, 8.653, 9.032], [8.643, 5.464, 13.031], [10.077, 9.801, 9.515], [9.051, 0.446, 9.964], [0.137, 7.112, 11.482], [4.883, 1.705, 12.792], [7.638, 0.006, 9.276], [7.978, 6.431, 11.932], [3.886, 0.615, 13.521], [3.407, 5.007, 6.967], [8.854, 4.558, 8.895], [9.778, 3.782, 10.956], [5.357, 8.448, 6.405], [6.181, 3.837, 15.882], [4.016, 9.436, 6.747], [8.776, 0.537, 11.622], [8.147, 7.855, 6.256], [7.968, 3.675, 6.636], [6.979, 1.038, 6.929], [7.304, 10.127, 7.749], [10.186, 2.727, 14.259], [5.36, 5.78, 10.384], [4.886, 2.995, 13.726], [4.506, 4.257, 7.883], [0.11, 7.644, 7.868], [5.345, 5.358, 8.796], [7.297, 7.674, 12.61], [3.329, 9.028, 8.195], [9.567, 7.525, 5.488], [6.842, 2.643, 7.264], [0.575, 3.643, 13.225], [8.703, 2.38, 13.595], [4.722, 7.231, 10.762], [7.929, 1.798, 12.298], [4.27, 4.742, 11.072], [2.06, 9.536, 14.352], [6.824, 5.627, 11.003], [0.641, 4.1, 11.642], [0.055, 7.854, 12.875], [0.284, 8.516, 16.104], [10.17, 3.453, 23.384], [3.416, 9.23, 18.198], [8.149, 8.084, 18.271], [10.168, 10.144, 21.859], [4.918, 9.025, 21.572], [6.653, 5.448, 19.47], [4.735, 6.384, 19.208], [4.918, 6.303, 21.373], [4.919, 3.774, 21.563], [6.666, 3.454, 23.382], [1.434, 2.454, 17.441], [8.418, 9.029, 21.566], [4.997, 1.426, 19.31], [6.668, 4.892, 21.853], [10.17, 6.26, 23.324], [10.166, 1.01, 23.336], [6.803, 2.539, 19.517], [1.417, 9.024, 21.567], [10.173, 5.114, 19.745], [3.16, 5.045, 19.718], [1.417, 7.551, 22.956], [3.21, 10.431, 19.8], [3.114, 3.787, 17.842], [8.419, 3.779, 21.57], [10.039, 3.716, 15.555], [1.907, 6.802, 14.746], [1.358, 5.046, 17.688], [6.717, 9.416, 17.627], [4.926, 1.053, 21.375], [8.418, 6.306, 21.37], [3.165, 8.7, 23.386], [5.254, 8.084, 18.28], [2.952, 7.576, 19.262], [8.516, 0.023, 17.579], [6.798, 3.858, 17.803], [1.418, 2.305, 22.961], [8.599, 6.388, 19.191], [4.917, 7.553, 22.959], [-0.042, 7.551, 18.948], [8.577, 5.178, 17.635], [10.17, 4.89, 21.853], [3.169, 6.257, 23.328], [1.422, 6.301, 21.37], [10.166, 8.701, 23.383], [3.168, 10.138, 21.858], [10.06, 9.211, 17.877], [6.667, 6.26, 23.327], [6.668, 8.702, 23.385], [8.419, 1.058, 21.375], [1.397, 1.243, 19.217], [1.42, 3.772, 21.566], [6.692, -0.03, 19.664], [3.169, 3.451, 23.383], [3.169, 4.89, 21.853], [8.417, 7.556, 22.955], [4.92, 2.306, 22.957], [3.171, 1.009, 23.328], [8.424, 1.315, 19.216], [1.414, 1.052, 21.378], [4.485, 5.464, 17.521], [6.573, 8.848, 15.845], [6.668, 10.144, 21.86], [10.176, 3.694, 17.599], [10.195, 2.412, 19.284], [4.981, 2.953, 18.008], [8.418, 2.306, 22.962], [1.507, 10.226, 17.831], [8.364, 2.636, 17.556], [6.672, 1.011, 23.335], [0.409, 1.35, 14.553], [4.648, 5.415, 14.472], [1.41, 6.233, 19.289], [5.657, 0.945, 9.91], [10.412, 5.945, 14.234], [7.134, 4.229, 13.846], [0.018, 10.01, 13.222], [4.873, 0.132, 17.7], [4.856, 7.175, 15.736], [10.138, 10.355, 19.678], [3.072, 2.385, 19.391], [2.283, 1.244, 15.586], [4.487, 8.518, 14.01], [2.957, 8.418, 16.465], [6.58, 9.326, 13.576], [3.281, 6.307, 12.889], [3.462, 3.316, 15.862]]}, "run_times": ["melt and quench of 2 cells with the learned potential PET-MAD, 64 runs (158 atoms): 2,185 to 5,118 s each on 4 vCPUs (AMD EPYC, Intel Xeon).", "r²SCAN relaxation, 128 runs (158 atoms): 114 to 1,376 s each on 16 vCPUs (AMD EPYC, Intel Xeon).", "HSE06 single point, 4 runs (158 atoms): 381 to 628 s each on 16 vCPUs (AMD EPYC)."]}